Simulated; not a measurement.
{"formula": "NbRu6In5", "space_group": "Cmmm", "property": "optical response and colour of a metal", "method": {"name": "r²SCAN", "program": "dft", "known_error": "In our tests on 21 metals, its reflectance near 633 nm missed the measured one by 4 percentage points in the median, but by 19 to 28 in copper, TiN and AuAl₂, and in an earlier test by 38 in VN."}, "notes": ["The spectrum is that of independent particles, without local fields or spin–orbit coupling. The free electrons' damping isn't calculated, but taken as 0.1 eV. The transitions between bands are smeared by 0.1 eV, and their lifetimes, which would smooth peaks and dips, are left out.", "A reflectance is a flat surface's at normal incidence, and the colour is that of its mirror reflection in daylight. They and ε are means over polarisations. The film is free-standing and has that mean ε, and the sunlight is AM1.5G. The sphere is far smaller than the wavelength, and a value for a range is a mean over photon energy.", "The lowest plasmon is taken as the first energy at which ε₁ rises through zero with an ε₂ under 2, or under 5 if that zero is sharp. The strongest peak of energy loss can lie far higher. Over 8 eV ε₁ often grazes zero, so the plasmon can be many eV wide, and another zero could have counted. Its energy hasn't been tested against measurement."], "structure": {"cell": {"a": 4.509, "b": 13.506, "c": 6.403}, "sites": [["Nb", "2a", 0, 0, 0], ["Ru", "4l", 0, 0.5, 0.2454], ["Ru", "8n", 0, 0.164, 0.2459], ["In", "2d", 0, 0, 0.5], ["In", "4i", 0, 0.3341, 0], ["In", "4j", 0, 0.3332, 0.5]], "relaxed_in": "r²SCAN", "starting_structure": "a guess, made by putting other elements into a known structure and scaling its cell"}, "values": {"unscreened_plasma_energy_of_free_electrons_eV": 4.16, "least_unscreened_plasma_energy_over_polarisations_eV": 3.74, "polarisation_of_plasmon_and_onset": "along a", "lowest_plasmon_eV": 16.78, "interband_onset_eV": null, "reflectance_percent": {"450 nm": 53, "550 nm": 50, "633 nm": 48, "650 nm": 47}, "permittivity_at_633_nm": {"ε1": 12, "ε2": 19}, "interband_ε2": {"0.5 eV": 46, "0.75 eV": 23, "1 eV": 16, "1.25 eV": 13, "1.5 eV": 13, "2 eV": 20, "3 eV": 20, "5 eV": 7.8}, "colour_CIELAB": {"L*": 76, "a*": 0, "b*": -3, "C*": 3}, "sunlight_absorbed_by_an_opaque_piece_percent": 47, "daylight_through_a_10_nm_film_percent": 21, "width_of_hyperbolic_range_eV": 0.0, "absorption_of_a_small_sphere_in_water_um2_per_um3": {"400 to 700 nm": 10, "700 to 1350 nm": 7.2}, "mean_interband_ε2_from_800_to_2500_nm": 19}, "ground_state": {"method": "r²SCAN", "program": "dft", "energy_above_hull_meV_per_atom": 105, "magnetic_order": "none"}, "notes_on_the_results": {"notes": ["The free electrons' plasma energy is 4.16 eV (4.7 along a, 3.7 along b and 4.0 along c). The plasmon is given for light polarised along a, where the crystal conducts best. That polarisation's ε₁ first rises through zero at 1.25 eV, but with an ε₂ of 13 that is too damped to count as a plasmon. The lowest zero that is sharp, or has little loss, is the plasmon at 16.78 eV.", "Up to 8 eV, the mean ε₂ of the transitions between bands has a local peak of 22 at 2.7 eV. For light polarised along a, the ε₂ of the transitions between bands is already over 1 at 0.3 eV, the lowest energy that is looked at, so no onset is given. A clear window, in which it stays under 1 just above the plasmon, is looked for only where the plasmon lies under 5 eV.", "Between 0.5 and 5 eV, a small sphere of it in water absorbs with its most prominent peak at 1.24 eV, where its cross-section for each volume is 8.9 μm² per μm³ and ε is −0.48 + 13i for the polarisation that absorbs most. By 5 eV that cross-section has risen further, to 56. The sphere's plasmon needs ε₁ near −3.5 and a small ε₂.", "From 6.30 eV to 7.07 eV, ε₁ is negative for one polarisation and positive for another, and that is the widest of several such stretches. But to count as hyperbolic it has to be larger in size than ε₂ in both, and no such range is 0.05 eV wide. Within that stretch it comes nearest at 6.92 eV, where ε is 0.15 + 8.0i along a, −0.65 + 7.3i along b and 0.36 + 7.1i along c."]}, "run_times": {"this_property": ["r²SCAN single point with independent-particle optics (12 atoms, 320 k-points, 80-point k-mesh for the optics, 183 bands, k·p interpolation between the k-points): 1.7 min on 4 vCPUs (AMD EPYC)."]}}